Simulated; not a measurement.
{"formula": "NbRuB", "space_group": "P-62m", "property": "Bader charges", "method": {"name": "r²SCAN, with Bader's analysis of the density", "program": "our DFT code", "known_error": "In our tests on over 100 crystals, our DFT code's and VASP's mean charges of an element differed by 0.01 e in the median, and by about 0.3 e at most, in perchlorates, where our DFT code's match a calculation with all the electrons."}, "notes": ["Sites are numbered by element in the order of the structure's list, and are given only where an element's atoms differ by 0.05 e or more.", "A Bader charge is not an oxidation state: in a salt it's usually smaller, and in an alloy it also counts how the atoms share the space.", "Our own script averages the atoms' charges, and gives any maximum of the density on a bond between two like atoms of a non-metal or metalloid to those atoms.", "Electrons between the atoms, as in an electride, count as an atom's unless the density has a maximum there."], "caution": "The crystal's structure or ground state is in some doubt; see the notes after the results.", "structure": {"cell": {"a": 6.273, "c": 3.231}, "sites": [["Nb", "3f", 0.4123, 0, 0], ["Ru", "3g", 0.755, 0, 0.5], ["B", "1a", 0, 0, 0], ["B", "2d", "1/3", "2/3", 0.5]], "relaxed_in": "r²SCAN", "starting_structure": "a guess, made by putting other elements into another crystal's structure, and relaxing or resizing it with learned potentials"}, "values": {"mean_charges_e": {"Nb": 1.44, "Ru": -0.55, "B": -0.9}, "charges_of_unlike_sites_e": {"B1": -0.41, "B2": -1.14}, "mean_basin_volumes_Å3": {"Nb": 12.0, "Ru": 14.9, "B": 9.8}}, "ground_state": {"method": "r²SCAN", "program": "our DFT code", "energy_above_hull_meV_per_atom": 51, "magnetic_order": "ferromagnetic", "kind_of_order_is_decided_in_this_method": false}, "notes_on_the_results": {"notes": ["The remaining notes are on the crystal's structure and ground state.", "Another structure of this formula, one from the Materials Project in space group Pmma, lies 42 meV per atom below the crystal.", "The magnetic order is undecided, since the lowest states are too close to rank with confidence. DFT often gives a metal weak moments that the real one lacks, so this one's may not be real."]}, "run_times": {"this_property": ["Our DFT code, r²SCAN single point with Bader charges (9 atoms, 960 k-points, spin-polarised): 2.7 min on 4 vCPUs (Intel Xeon)."]}}